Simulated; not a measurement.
{"formula": "Ca4InAl", "space_group": "C2/c", "property": "Bader charges", "method": {"name": "r²SCAN, with Bader's analysis of the density", "program": "our DFT code", "known_error": "In our tests on over 100 crystals, our DFT code's and VASP's mean charges of an element differed by 0.01 e in the median, and by about 0.3 e at most, in perchlorates, where our DFT code's match a calculation with all the electrons."}, "notes": ["A Bader charge is not an oxidation state: in a salt it's usually smaller, and in an alloy it also counts how the atoms share the space.", "Our own script averages the atoms' charges, and gives any maximum of the density on a bond between two like atoms of a non-metal or metalloid to those atoms.", "Electrons between the atoms, as in an electride, count as an atom's unless the density has a maximum there."], "structure": {"cell": {"a": 9.538, "b": 14.671, "c": 5.899, "beta": 110.02}, "sites": [["Ca", "8f", 0.1225, 0.1787, 0.0698], ["Ca", "8f", 0.194, 0.4291, 0.3389], ["In", "4e", 0, 0.6343, 0.25], ["Al", "4e", 0, 0.0027, 0.25]], "relaxed_in": "r²SCAN", "starting_structure": "a calculated one from the Alexandria database"}, "values": {"mean_charges_e": {"Ca": 1.23, "In": -2.97, "Al": -1.94}, "mean_basin_volumes_Å3": {"Ca": 18.9, "In": 72.9, "Al": 45.4}}, "ground_state": {"method": "r²SCAN", "program": "our DFT code", "energy_above_hull_meV_per_atom": 62, "magnetic_order": "none"}, "run_times": {"this_property": ["Our DFT code, r²SCAN single point with Bader charges (12 atoms, 256 k-points): 16 s on 16 vCPUs (AMD EPYC)."]}}